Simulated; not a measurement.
{"formula": "Fe2TcCl8", "space_group": "C2/m", "property": "Bader charges", "method": {"name": "r²SCAN+U+rVV10 (U = 2.5 eV on Fe), with Bader's analysis of the density", "program": "our DFT code", "known_error": "In our tests on over 100 crystals, our DFT code's and VASP's mean charges of an element differed by 0.01 e in the median, and by about 0.3 e at most, in perchlorates, where our DFT code's match a calculation with all the electrons."}, "notes": ["Sites are numbered by element in the order of the structure's list, and are given only where an element's atoms differ by 0.05 e or more.", "A Bader charge is not an oxidation state: in a salt it's usually smaller, and in an alloy it also counts how the atoms share the space.", "Our own script averages the atoms' charges, and gives any maximum of the density on a bond between two like atoms of a non-metal or metalloid to those atoms.", "The remaining notes are on the crystal's structure and ground state.", "r²SCAN+U+rVV10 can choose the wrong magnetic order, or give one to a crystal that really has none."], "caution": "The crystal's structure or ground state is in some doubt; see the notes after the results.", "structure": {"cell": {"a": 13.226, "b": 6.961, "c": 5.985, "beta": 90.97}, "sites": [["Fe", "4i", 0.1651, 0, 0.4205], ["Tc", "2a", 0, 0, 0], ["Cl", "4i", 0.1564, 0, 0.8116], ["Cl", "4i", 0.3239, 0, 0.3254], ["Cl", "8j", 0.0644, 0.2413, 0.2423]], "relaxed_in": "r²SCAN+U+rVV10 (U = 2.5 eV on Fe)", "starting_structure": "a calculated one from the Alexandria database"}, "values": {"mean_charges_e": {"Fe": 1.33, "Tc": 1.68, "Cl": -0.54}, "charges_of_unlike_sites_e": {"Cl1": -0.53, "Cl2": -0.63, "Cl3": -0.51}, "mean_basin_volumes_Å3": {"Fe": 12.9, "Tc": 12.4, "Cl": 29.6}}, "ground_state": {"method": "r²SCAN+U+rVV10", "program": "our DFT code", "energy_above_hull_meV_per_atom": 101, "magnetic_order": "antiferromagnetic"}, "notes_on_the_results": {"notes": ["The remaining notes are on the crystal's structure and ground state.", "The crystal's relaxation moved far from the starting structure.", "The crystal has moments on Tc, which has no U, and in our tests on such compounds the gap in r²SCAN+U+rVV10 was typically a third of HSE06's."]}, "run_times": {"this_property": ["Our DFT code, r²SCAN+U+rVV10 single point with Bader charges (22 atoms, 81 k-points, spin-polarised): 28 s on 16 vCPUs (AMD EPYC)."]}}